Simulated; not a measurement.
{"formula": "Cu(IO3)2·2H2O", "space_group": "P2_1/c", "property": "refractive index and optical absorption", "method": {"name": "r²SCAN+rVV10 by independent particles, moved to HSE06's gap, without excitons, local fields, phonons or spin–orbit coupling", "program": "dft", "known_error": "We have no test on magnets, and in our tests on 54 other crystals with direct gaps over 1.2 eV, it missed the refractive index measured below the gap by 3% on average."}, "notes": ["The onsets share the error of HSE06's gap. In our tests on nine magnetic oxides of copper, HSE06's gap was always wider than the measured one, by 1.4 eV on average.", "Coordinates of k are in the reciprocal axes of the conventional cell.", "The remaining notes are on the crystal's structure and ground state.", "Without a U, the gap in r²SCAN+rVV10 of a compound with moments on an open d shell can be several times too narrow.", "r²SCAN+rVV10 can choose the wrong magnetic order, or give one to a crystal that really has none."], "caution": "Some of these results are doubtful; see the notes after them.", "structure": {"cell": {"a": 6.658, "b": 4.66, "c": 11.198, "beta": 103.77}, "sites": [["Cu", "2a", 0, 0, 0], ["H", "4e", 0.1818, 0.0803, 0.428], ["H", "4e", 0.3432, 0.2344, 0.54], ["I", "4e", 0.2612, 0.6243, 0.2666], ["O", "4e", 0.0704, 0.6945, 0.8348], ["O", "4e", 0.2113, 0.7131, 0.6148], ["O", "4e", 0.2245, 0.2317, 0.9676], ["O", "4e", 0.4781, 0.6511, 0.8408]], "relaxed_in": "r²SCAN+rVV10", "starting_structure": "a measured one from the Crystallography Open Database"}, "values": {"refractive_index_at_long_wavelengths": 1.85, "electronic_permittivity": 3.42, "refractive_index_at_589_nm": 1.88, "refractive_index_at_589_nm_by_polarisation": {"along b": 1.76, "at 22° from c": 1.91, "at 36° from a": 1.96}, "birefringence_at_long_wavelengths": 0.19, "birefringence_at_589_nm": 0.205, "abbe_number": 38, "onset_of_direct_absorption_at_1_per_μm_eV": 4.13, "onset_above_band_gap_eV": 0.09, "onset_of_direct_absorption_at_10_per_μm_eV": 5.9, "direct_absorption_at_589_nm_per_μm": 0, "efficiency_of_an_ideal_solar_cell_0.5_μm_thick_by_direct_absorption_percent": 0.0}, "ground_state": {"method": "r²SCAN+rVV10", "program": "dft", "energy_above_hull_meV_per_atom": 0, "magnetic_order": "antiferromagnetic", "kind_of_order_is_decided_in_this_method": false}, "notes_on_the_results": {"notes": ["Every transition is moved up by 2.49 eV, which makes the least direct gap 4.08 eV, as in HSE06. The band gap in HSE06 is 4.04 eV, and without phonons nothing is absorbed between the two.", "The transition across r²SCAN+rVV10's least direct gap, at the zone-boundary point k = (0.5, 0.5, −0.5), is forbidden or nearly so: its Kane energy 2|p|²/m is under 0.01 eV. The first transition at that point whose mean Kane energy is 1 eV or more lies 2.97 eV higher.", "Some polarisation reaches 1 per μm at 4.11 eV, but from 4.21 to 4.42 eV none does, and only at 4.44 eV do they all. The first polarisation lies along b and the last at 50° from a, 90° apart. In between, the strongest absorption falls back to 0.00 per μm, at 4.32 eV.", "Up to 11 eV, the mean ε₂, smoothed, has peaks of 0.57 at 5.1 eV, 4.3 at 7.4 eV and 4.1 at 8.7 eV.", "The shift exceeds the gap that it corrects, so the strength of the absorption near the edge is uncertain. Where that absorption is strong, the index is uncertain too, even at long wavelengths. In a magnet one shift for all transitions is crude, and those within an ion's own shell, which colour many such crystals, are missing. Local fields would lower the index and the absorption most for light polarised perpendicular to its layers. In our tests on four layered semiconductors, that index less the one within the layers was 0.2 to 0.6 too high, so a large birefringence may be half the real one, and a small one many times too small or of the wrong sign. If p, d or f levels of I form a band edge, spin–orbit coupling mixes them, which can brighten a weak or forbidden transition, though not one that parity forbids, and can shrink the spread between polarisations.", "A weaker band lies below the main absorption, and the onset at 1 per μm may be either's.", "The remaining notes are on the crystal's structure and ground state.", "The magnetic order is undecided, since the lowest states are too close to rank with confidence.", "The gap depends on the order: in r²SCAN+rVV10 and on the same k-points, another state, with a net moment of 1.0 μB per formula unit, has a gap that is 0.09 eV narrower."]}, "run_times": {"this_property": ["HSE06 single point with band energies (30 atoms, 30 k-points, bands at 6 k-points, spin-polarised): 97 s on 16 vCPUs (AMD EPYC).", "r²SCAN+rVV10 single point with independent-particle optics, 2 runs (30 atoms, 120 k-points, spin-polarised): 1.7 min (1 k-point for the optics, 41 empty bands) and 21 min (79 empty bands) on 16 vCPUs (AMD EPYC).", "Together these used 6.6 vCPU-hours."]}}